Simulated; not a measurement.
{"formula": "BiSb3Te6", "space_group": "R-3m", "property": "point defect", "of": {"defect": "Sb vacancy"}, "method": {"name": "HSE06 supercell at one k-point, with the atoms held where r²SCAN+rVV10 left them after a search in PBEsol, and corrected for its size", "program": "VASP 6.6.1, with our DFT code for the band gap and the permittivities, and pydefect 0.10.1 for the correction", "known_error": "This sort of defect wasn't checked systematically, but donors' levels deeper than 0.1 eV were 0.3 eV from measured ones on average, and anion vacancies' 0.5 eV."}, "notes": ["At a charge of −1 or above, the vacancy's holes can bond the anions around it in many ways. So further starting structures brought those anions together, or moved one towards the empty site. The most promising new structures, if any, were also relaxed in r²SCAN+rVV10, and count where it finds them clearly lower. A still lower one isn't ruled out.", "A shallow level's depth isn't the hybrid's own, since the model takes its mass and permittivity from the study in r²SCAN.", "The remaining notes are on the crystal's structure and ground state.", "The ground state's band edges weren't searched for again with spin–orbit coupling, so its gap with that may be too wide. The ground state's two gaps alone don't show whether spin–orbit coupling has inverted the bands.", "Without spin–orbit coupling, the gap in r²SCAN+rVV10 of a compound of Pb, Bi or Po can be far wider than the real one, as it is in PbTe and Bi₂Te₃.", "With spin–orbit coupling a gap in r²SCAN+rVV10 is usually too narrow, unless the bands are inverted, so it needn't be nearer the real one than the gap without."], "caution": "Some of these results are doubtful; see the notes after them.", "structure": {"cell": {"a": 8.628, "c": 31.106}, "sites": [["Bi", "6c", 0, 0, 0.3984], ["Sb", "18h", 0.1659, 0.8341, 0.9363], ["Te", "3a", 0, 0, 0], ["Te", "6c", 0, 0, 0.2162], ["Te", "9e", 0.5, 0, 0], ["Te", "18h", 0.1621, 0.8379, 0.1192]], "relaxed_in": "r²SCAN+rVV10", "starting_structure": "an ordered model of a disordered alloy, made by putting other elements into a structure from the Materials Project or the Crystallography Open Database and relaxing it with the learned potential PET-OMat"}, "values": {"host_band_gap_eV": 0.52, "stable_charges": [0, -1, -2, -3], "transition_levels": [{"charges": "0/-1", "above_valence_band_eV": 0.0, "below_conduction_band_eV": 0.52, "kind": "shallow acceptor"}, {"charges": "-1/-2", "above_valence_band_eV": 0.0, "below_conduction_band_eV": 0.52, "kind": "shallow acceptor"}, {"charges": "-2/-3", "above_valence_band_eV": 0.0, "below_conduction_band_eV": 0.52, "kind": "shallow acceptor"}]}, "ground_state": {"method": "r²SCAN+rVV10", "program": "our DFT code", "energy_above_hull_meV_per_atom": 0, "magnetic_order": "none"}, "notes_on_the_results": {"notes": ["Charges from +3 to −3 were calculated, in a supercell of 60 atoms whose images lie 11.5 Å apart. There, at one mean-value k-point, away from Γ, VASP relaxed 38 defect structures with PBEsol, and then, with r²SCAN+rVV10, the best at each charge that the defect held. A relaxation stops, often at its first step in the second functional, once it is predicted to gain under 4 meV more in the first or 8 meV in the second, and that gain is counted. One that runs out of steps may have up to 50 meV left. The size correction (after Kumagai and Oba) uses a static permittivity of 26 to 154 by axis, from our DFT code's perturbation theory with r²SCAN. That functional gives this crystal a direct gap of only 0.39 eV, so the permittivity is a rough one, from a coarse k-mesh that avoids the points of high symmetry.", "VASP then ran HSE06 on three of the defect's structures and on the perfect cell, with the atoms held. Those are the states that were stable in r²SCAN or might become so, and the hybrid hasn't tested any other charge. The valence-band top is the perfect cell's highest level, moved by r²SCAN's step from its k-point to the true top, and the gap of 0.5 eV is HSE06's by our DFT code. These values leave out spin–orbit coupling, which narrows the ground state's gap by 0.20 eV.", "As the Fermi level rises through the gap, the defect's charge goes from 0 to −1, then −2, then −3. (0/−1) is shallow: no deeper state of its hole was found, and a hydrogen-like model with a calculated band mass of 0.16 free-electron masses binds it by under 0.01 eV. (−1/−2) is shallow: no deeper state of its hole was found, and a hydrogen-like model with a calculated band mass of 0.16 free-electron masses binds it by under 0.01 eV. (−2/−3) is shallow: no deeper state of its hole was found, and a hydrogen-like model with a calculated band mass of 0.16 free-electron masses binds it by under 0.01 eV. No positive state was found to be stable in the gap (though +1 misses by only 0.03 eV).", "Counting from the valence-band top, the study from r²SCAN+rVV10's energies, in the same gap, has (0/−1) shallow, under 0.01 eV from the valence-band top by a hydrogen-like model; (−1/−2) shallow, under 0.01 eV from the valence-band top by a hydrogen-like model; (−2/−3) shallow, under 0.01 eV from the valence-band top by a hydrogen-like model.", "At a charge of −3, its 6 nearest Te (at first 3.00 to 3.19 Å away) move by under 0.05 Å on average.", "In HSE06 some of the charge is in a band at a charge of −2, so that state is left out.", "These further numbers aren't settled. A state at a charge of −2 isn't counted, since some of the charge is in a band. If it is counted, then by HSE06's own states, at +1, −2 and −3, (−2/−3) lies 0.36 eV inside the valence band. The energy of so spread a hole depends on the cell. At its one k-point, the perfect crystal's highest filled level lies 0.45 eV below the valence-band top, and the hole gains up to 0.07 eV by exchange with itself."]}, "run_times": {"this_property": ["Our DFT code, r²SCAN single point (20 atoms, 16 k-points): 11 s on 4 vCPUs (AMD EPYC).", "Our DFT code, r²SCAN single point (20 atoms, 108 k-points): 8 s on 16 vCPUs (AMD EPYC).", "Our DFT code, r²SCAN single point with band energies, 3 runs (20 atoms, 49 k-points): from 10 s (bands at 14 k-points) to 16 s (bands at 39 k-points) on 16 vCPUs (AMD EPYC), summing to 37 s.", "Our DFT code, r²SCAN single point with band energies (20 atoms, 36 k-points, bands at 4 k-points): 14 s on 4 vCPUs (AMD EPYC).", "Our DFT code, HSE06 single point with band energies (20 atoms, 25 k-points, bands at 5 k-points): 3.6 min on 32 vCPUs (AMD EPYC).", "Our DFT code, r²SCAN DFPT permittivity and Born charges with their ground state (20 atoms, 16 k-points): 5.5 min on 16 vCPUs (AMD EPYC).", "Our DFT code, r²SCAN DFPT Γ-point phonons with their ground state (20 atoms, 16 k-points): 32 min on 16 vCPUs (AMD EPYC).", "pydefect, finite-size charge corrections, 47 runs: 2 to 4 s each on 4 vCPUs, summing to 2.3 min.", "Its runs, timed or not, include those on the perfect crystal, and the semilocal search for the defect's structures."]}}